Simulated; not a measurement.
{"formula": "Ba2SrSn2Sb4", "space_group": "C2/m", "property": "optical response and colour of a metal", "method": {"name": "r²SCAN+rVV10", "program": "dft", "known_error": "In our tests on 21 metals, its reflectance near 633 nm missed the measured one by 4 percentage points in the median, but by 19 to 28 in copper, TiN and AuAl₂, and in an earlier test by 38 in VN."}, "notes": ["The spectrum is that of independent particles, without local fields or spin–orbit coupling. The free electrons' damping isn't calculated, but taken as 0.1 eV. The transitions between bands are smeared by 0.1 eV, and their lifetimes, which would smooth peaks and dips, are left out.", "A reflectance is a flat surface's at normal incidence, and the colour is that of its mirror reflection in daylight. They and ε are means over polarisations. The film is free-standing and has that mean ε, and the sunlight is AM1.5G. The sphere is far smaller than the wavelength, and a value for a range is a mean over photon energy. The dip is the lowest clear local minimum from 390 to 750 nm, and its place is only rough.", "The lowest plasmon is taken as the first energy at which ε₁ rises through zero with an ε₂ under 2, or under 5 if that zero is sharp. The strongest peak of energy loss can lie far higher. Over 8 eV ε₁ often grazes zero, so the plasmon can be many eV wide, and another zero could have counted. Its energy hasn't been tested against measurement."], "values": {"unscreened_plasma_energy_of_free_electrons_eV": 2.49, "least_unscreened_plasma_energy_over_polarisations_eV": 1.16, "polarisation_of_plasmon_and_onset": "in the direction in which the crystal conducts best", "lowest_plasmon_eV": 11.53, "interband_onset_eV": null, "reflectance_percent": {"450 nm": 46, "550 nm": 42, "633 nm": 42, "650 nm": 41}, "permittivity_at_633_nm": {"ε1": 10, "ε2": 13}, "dip_in_reflectance": {"wavelength_nm": 700, "reflectance_percent": 39}, "interband_ε2": {"0.5 eV": 8.2, "0.75 eV": 20, "1 eV": 22, "1.25 eV": 16, "1.5 eV": 13, "2 eV": 14, "3 eV": 15, "5 eV": 7.1}, "colour_CIELAB": {"L*": 71, "a*": 2, "b*": -4, "C*": 5}, "sunlight_absorbed_by_an_opaque_piece_percent": 54, "daylight_through_a_10_nm_film_percent": 30, "width_of_hyperbolic_range_eV": 0.13, "absorption_of_a_small_sphere_in_water_um2_per_um3": {"400 to 700 nm": 12, "700 to 1350 nm": 6.0}, "mean_interband_ε2_from_800_to_2500_nm": 17}, "structure": {"cell": {"a": 16.598, "b": 5.265, "c": 7.591, "beta": 106.89}, "sites": [["Ba", "4i", 0.1364, 0, 0.5883], ["Sr", "2a", 0, 0, 0], ["Sn", "4i", 0.3354, 0, 0.9795], ["Sb", "4i", 0.2126, 0, 0.2006], ["Sb", "4i", 0.4928, 0, 0.2947]], "relaxed_in": "r²SCAN+rVV10", "starting_structure": "a calculated one from the Alexandria database"}, "ground_state": {"method": "r²SCAN+rVV10", "program": "dft", "energy_above_hull_meV_per_atom": 52, "magnetic_order": "none"}, "notes_on_the_results": {"notes": ["The free electrons' plasma energy is 2.49 eV (3.4 along b, 2.4 at 39° from c and 1.2 at 22° from a). The plasmon is given for light polarised in the direction in which the crystal conducts best. That polarisation's ε₁ first rises through zero at 0.62 eV, but with an ε₂ of 26 that is too damped to count as a plasmon. The lowest zero that is sharp, or has little loss, is the plasmon at 11.53 eV.", "Up to 8 eV, the mean ε₂ of the transitions between bands has local peaks of 22 at 0.9 eV and 17 at 2.6 eV. For light polarised in the direction in which the crystal conducts best, the ε₂ of the transitions between bands is already over 1 at 0.3 eV, the lowest energy that is looked at, so no onset is given. A clear window, in which it stays under 1 just above the plasmon, is looked for only where the plasmon lies under 5 eV.", "At 633 nm, depending on the polarisation, the reflectance runs from 39 to 45%, a contrast of 7 points by the unrounded values.", "The absorption of a small sphere of it in water has no strong, clear peak between 0.5 and 5 eV, but rises to 75 μm² per μm³ by 5 eV. The sphere's plasmon needs ε₁ near −3.5 and a small ε₂.", "From 0.3 eV, the lowest energy that is looked at, to 0.43 eV the crystal is hyperbolic: ε₁ is negative for one polarisation and positive for another, and in both larger in size than ε₂. The loss matters least at 0.33 eV, where ε is −65 + 38i along b and 12 + 7.3i at 31° from a. Its upper end is set by the negative ε₁, and just beyond it ε is −23 + 25i along b."]}, "run_times": {"this_property": ["r²SCAN+rVV10 single point with independent-particle optics (9 atoms, 200 k-points, 100-point k-mesh for the optics, 160 bands, k·p interpolation between the k-points): 45 s on 16 vCPUs (AMD EPYC)."]}}